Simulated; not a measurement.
{"formula": "CaVF6", "space_group": "C2/m", "property": "refractive index and optical absorption", "method": {"name": "r²SCAN+U by independent particles, moved to HSE06's gap, without excitons, local fields, phonons or spin–orbit coupling", "program": "dft", "known_error": "We have no test on magnets, and in our tests on 54 other crystals with direct gaps over 1.2 eV, it missed the refractive index measured below the gap by 3% on average."}, "notes": ["The onsets share the error of HSE06's gap. In our tests on 44 magnetic insulators of 3d metals, HSE06 missed the measured gap, mostly an edge of absorption, by 0.7 eV on average, and was usually too wide.", "Coordinates of k are in the reciprocal axes of the conventional cell.", "The remaining notes are on the crystal's structure and ground state.", "In our tests on five chlorides and bromides, the gap in r²SCAN with a U was up to 1.5 eV too narrow. We have tested no fluoride, whose gap may be several eV too narrow.", "r²SCAN+U can choose the wrong magnetic order, or give one to a crystal that really has none.", "A U can give moments to a compound with one d electron that really has none, as it does the metal SrVO₃, and VO₂, whose ions really pair."], "caution": "Some of these results are doubtful; see the notes after them.", "values": {"refractive_index_at_long_wavelengths": 1.48, "electronic_permittivity": 2.18, "refractive_index_at_589_nm": 1.49, "refractive_index_at_589_nm_by_polarisation": {"at 16° from a": 1.48, "at 19° from c": 1.5, "along b": 1.5}, "birefringence_at_long_wavelengths": 0.016, "birefringence_at_589_nm": 0.016, "abbe_number": 40, "onset_of_direct_absorption_at_1_per_μm_eV": 3.39, "onset_above_band_gap_eV": 0.07, "onset_of_direct_absorption_at_10_per_μm_eV": 6.44, "direct_absorption_at_589_nm_per_μm": 0, "efficiency_of_an_ideal_solar_cell_0.5_μm_thick_by_direct_absorption_percent": 0.7}, "structure": {"cell": {"a": 9.692, "b": 5.831, "c": 5.559, "beta": 125.15}, "sites": [["Ca", "2a", 0, 0, 0], ["V", "2d", 0, 0.5, 0.5], ["F", "4i", 0.2748, 0, 0.3705], ["F", "8j", 0.0464, 0.274, 0.767]], "relaxed_in": "r²SCAN+U (U = 1 eV on V)", "starting_structure": "a calculated one from the Open Quantum Materials Database"}, "ground_state": {"method": "r²SCAN+U", "program": "dft", "energy_above_hull_meV_per_atom": 0, "magnetic_order": "ferromagnetic", "kind_of_order_is_decided_in_this_method": false}, "notes_on_the_results": {"notes": ["Every transition is moved up by 1.91 eV, which makes the least direct gap 3.32 eV, as in HSE06. That is also its band gap.", "The transition across r²SCAN+U's least direct gap, at the zone-boundary point k = (1, 0, 0), is forbidden or nearly so: its Kane energy 2|p|²/m is under 0.01 eV. No transition at that point up to 3.0 eV higher has a mean Kane energy of 1 eV.", "The polarisations' onsets lie close together: their spread, from where one reaches 1 per μm to where all do, is 0.04 eV.", "Up to 10 eV, the mean ε₂, smoothed by 0.1 eV, has peaks of 2.2 at 6.8 eV, 1.8 at 7.5 eV and 1.1 at 8.8 eV.", "The shift exceeds the gap that it corrects, so the strength of the absorption near the edge is uncertain. Where that absorption is strong, the index is uncertain too, even at long wavelengths. In a magnet one shift for all transitions is crude, and those within an ion's own shell, which colour many such crystals, are missing.", "The remaining notes are on the crystal's structure and ground state.", "The crystal's relaxation moved far from the starting structure.", "The magnetic order is undecided, since the lowest states are too close to rank with confidence.", "The gap depends on the order: in r²SCAN+U and on the same k-points, another state, with opposed spins and no net moment, has a gap that is 0.06 eV wider."]}, "run_times": {"this_property": ["HSE06 single point with band energies (8 atoms, 60 k-points, bands at 5 k-points, spin-polarised): 29 s on 16 vCPUs (AMD EPYC).", "r²SCAN+U single point with independent-particle optics (8 atoms, 320 k-points, 160-point k-mesh for the optics, 70 bands, k·p interpolation between the k-points, spin-polarised): 26 s on 16 vCPUs (AMD EPYC).", "r²SCAN+U single point with independent-particle optics (8 atoms, 320 k-points, 1 k-point for the optics, 22 empty bands, spin-polarised): 19 s on 16 vCPUs (AMD EPYC).", "Together these used 20 vCPU-minutes."]}}